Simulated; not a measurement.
{"formula": "Cs2CdCrBr6", "space_group": "I4/mmm", "property": "relaxed structure and formation energy", "method": {"name": "r²SCAN+U+rVV10 (U = 1 eV on Cr)", "program": "dft", "known_error": "On oxides and halides with a U in our tests, it missed measured formation enthalpies by 0.03 eV per atom and volumes by 2% on average. Its competing phases and elements may have used any of our builds. Put on one zero, their energies agreed within 0.13 meV per atom in nine of ten, but about one magnetic run in fifty ended in another state."}, "notes": ["A learned potential took the relaxation's first steps, and DFT finished it. No distortion of lower symmetry was looked for, except any that an order of spins or orbitals brings, so the crystal may be unstable against one.", "The hull is built from a list of measured and predicted phases of these elements, in the same method. Most of those were relaxed by a learned potential and then loosely by DFT, which in a few left the potential's cell as it was.", "The energies of the metals with a U, and of O₂, F₂ and Cl₂, each have a shift that is fitted to measured formation enthalpies.", "A label such as Br1 counts that element's sites, in the structure's order.", "The formation energy is relative to bcc Cs, hcp Cd, Cr's fitted energy and solid Br₂.", "Our list of phases has no other structure of this formula, so none was compared.", "In our tests on five chlorides and bromides, the gap in r²SCAN with a U was up to 1.5 eV too narrow.", "r²SCAN+U+rVV10 can choose the wrong magnetic order, or give one to a crystal that really has none.", "With a U, an order of the d orbitals can distort a crystal far more than it really does."], "caution": "Some of these results are doubtful; see the notes after them.", "structure": {"cell": {"a": 7.627, "c": 11.024}, "sites": [["Cs", "4d", 0, 0.5, 0.25], ["Cd", "2a", 0, 0, 0], ["Cr", "2b", 0, 0, 0.5], ["Br", "4e", 0, 0, 0.2383], ["Br", "8h", 0.2633, 0.2633, 0]], "relaxed_in": "r²SCAN+U+rVV10 (U = 1 eV on Cr)", "before_relaxation": {"source": "a calculated one from the Open Quantum Materials Database", "space_group": "Fm-3m", "cell": {"a": 10.954}, "sites": [["Cs", "8c", 0.25, 0.25, 0.25], ["Cd", "4a", 0, 0, 0], ["Cr", "4b", 0.5, 0.5, 0.5], ["Br", "24e", 0.2591, 0, 0]]}}, "values": {"formation_energy_eV_per_atom": -1.454, "energy_above_hull_meV_per_atom": 23, "band_gap_eV": 0.64, "gap_is_direct": false, "least_direct_gap_eV": 0.89, "density_g_per_cm3": 4.71, "volume_Å3_per_atom": 32.06, "magnetic_order": "ferromagnetic", "kind_of_order_is_decided_in_this_method": true, "net_moment_μB_per_formula_unit": 4.0, "dimensions_of_bonding": 3, "is_polar": false, "nearest_neighbours_Å": {"Cr–Br": 2.55, "Cd–Br": 2.63, "Cs–Br": 3.82}, "neighbours": {"Cs": "12 Br (4 at 3.82 and 8 at 3.86 Å) [CsBr₁₂ cuboctahedron]", "Cd": "6 Br (2 at 2.63 and 4 at 2.84 Å) [CdBr₆ octahedron]", "Cr": "6 Br (4 at 2.55 and 2 at 2.89 Å) [CrBr₆ octahedron, uneven bonds]", "Br1": "1 Cd at 2.63 Å, 1 Cr at 2.89 Å (Cd–Br–Cr 180°) and 4 Cs at 3.82 Å", "Br2": "1 Cr at 2.55 Å, 1 Cd at 2.84 Å (Cr–Br–Cd 180°) and 4 Cs at 3.86 Å"}, "lowest_mixture_of_other_formulas": [{"formula": "CsCdBr3", "space_group": "P6_3/mmc", "share_of_atoms": 0.5, "formation_energy_eV_per_atom": -1.498, "structure_is_from": "the Materials Project"}, {"formula": "CsCrBr3", "space_group": "C2/c", "share_of_atoms": 0.5, "formation_energy_eV_per_atom": -1.456, "structure_is_from": "the Materials Project"}], "energy_above_that_mixture_meV_per_atom": 23}, "notes_on_the_results": {"notes": ["The crystal's relaxation began in space group Fm-3m with 10 atoms in the primitive cell, and didn't keep that symmetry.", "Through its 6 Br, Cd shares corners with 6 Cr. Through its 6 Br, Cr shares corners with 6 Cd. That count leaves out Cs.", "The gap depends on the magnetic order: on the k-points of the final runs in r²SCAN+U+rVV10, an order with opposed spins at +11.1 meV per Cr has a gap about 0.4 eV wider than the given order's.", "Occupations of the d shells' natural orbitals, out of 1 for each spin, with U = 1 eV on Cr: Cr, majority 0.99 × 3, 0.95, 0.33 and minority 0.17, 0.08, 0.05, 0.04 × 2.", "The electrons with a U may settle in several states, and this is the lowest that a search found in this cell. The orbitals with a U have less symmetry than the starting structure, and the atoms were free to follow.", "The band gap is indirect, from a point near k = (0, 0, 0.1) to the zone-boundary point k = (0.5, 0.5, 0.5). Both edges of the gap belong to the majority spin. The least direct gap within one spin lies at the zone-boundary point k = (0.5, 0.5, 0.5). Here k is in the reciprocal axes of the conventional cell."]}, "run_times": {"relaxation_and_ground_state": ["The learned potential PET-OMat, first guess at the structure, which DFT may not use (10 atoms): 14 s on 4 vCPUs (Intel Xeon).", "r²SCAN+U+rVV10 single point (10 atoms, 3×3×3 k-mesh, spin-polarised): 33 s on 4 vCPUs (Intel Xeon).", "r²SCAN+U+rVV10 search for the lowest filling of the orbitals, 3 runs (10 atoms, 2×2×2 k-mesh, spin-polarised, light settings): 21 s to 4.2 min each on 4 vCPUs (Intel Xeon), summing to 4.9 min.", "r²SCAN+U+rVV10 single point, 12 runs (10 atoms, spin-polarised): from 9 s (16 k-points, light settings) to 28 s (128 k-points) on 4 vCPUs (Intel Xeon), summing to 3.8 min.", "r²SCAN+U+rVV10 single point, 5 runs (spin-polarised): from 11 s (20 atoms, 32 k-points, light settings) to 45 s (40 atoms, 32 k-points) on 16 vCPUs (Intel Xeon), summing to 1.8 min.", "r²SCAN+U+rVV10 relaxation, 6 runs (spin-polarised): from 6 s (10 atoms, 5×5×5 k-mesh, 2 steps) to 35 s (20 atoms, 64 k-points, 4 steps) on 16 vCPUs (Intel Xeon), summing to 98 s.", "r²SCAN+U+rVV10 single point with band energies, 2 runs (10 atoms, 128 k-points, spin-polarised): 10 s (bands at 17 k-points) and 24 s (bands at 59 k-points) on 16 vCPUs (Intel Xeon).", "Together these used 1.7 vCPU-hours."]}}